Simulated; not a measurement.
{"step": "RhCl3* → RhCl2* + Cl*", "face": "RhAl(110)", "about": "Part of a network of reactions for the thermal atomic layer deposition of RhAl on itself. The slab was cut from the crystal at rev-vdW-DF2's lattice (a = 2.990 Å), and is 6.4 Å thick, with its lowest 50% of atoms held and Al and Rh outermost. In rev-vdW-DF2 it had the lowest surface energy of 8 endings of 5 low-index faces that aren't polar, each in its smallest cell, at chemical potentials midway between those of the film's equilibria with its two neighbouring solids. In rev-vdW-DF2's tests of this slab with Cl, CO and an adatom, a finer k-mesh than the energies' moved an energy of adsorption by up to 0.04 eV (2.3%), a wider cell (where the site was the same) by 0.009 eV (0.5%), and more held layers by 0.06 eV (3.7%), where the percentages are of those energies' mean size.", "method": "Plane-wave PAW DFT in our DFT code. rev-vdW-DF2 made the structures and vibrations, from starts that learned potentials proposed, and r²SCAN+rVV10, optB88-vdW and RPBE are single points on those structures. optB88-vdW is close kin to rev-vdW-DF2, so their agreement shows little, and RPBE has no dispersion, so it binds large fragments too weakly. A star marks what is adsorbed. Each fragment is alone in its cell on a clean face, where a film that grows is crowded and rough. Energies are electronic, with no zero-point energy unless they say so. The slab is Al32Rh32, with its lowest 32 atoms held, in a cell of 1.01 nm² by 25 Å, with a dipole correction. Its k-mesh is 2×2 shifted for structures and 3×3 for energies, which are extrapolated from a Gaussian smearing of 0.2 eV. Each energy had a search for lower electronic states. rev-vdW-DF2's also tested for a magnet, and the other methods have spin only where it found one. Wavenumbers are with the slab held still, so by the reduced mass the stretch of a bond to one of its atoms is too low, by up to about half where that atom is much the lighter. Reactants and products are each at their lowest found, and apart, from runs that aren't among those timed here. For a metal complex that any cycle doses, a whole silane, H2, O2, O3 and N2O, that is only among the forms in which it lands from the gas. Free molecules and solids were relaxed in rev-vdW-DF2 too, in cells and meshes of their own, and each method has one cutoff for them and the slab. Atoms count as bonded within 1.22 times the sum of their covalent radii plus 0.1 Å, and hollows of different stacking aren't told apart.", "search": "The learned potential PET-MAD began 18 scans and 40 guesses with the bonds half made, and refined the lowest, which it also tried at 24 other places. Another learned potential climbed from 32 copies of the lowest tops. DFT tried 2 of the lowest paths, and a lower one may exist. Moves between sites and conformers are taken to be faster than the step. One calculator jumped between all these structures, which is the likely cause of any warning on its trajectory's energy.", "known_errors": ["Against 15 barriers of small molecules on Ru, Rh, Ir and NiAl, derived from measurements (three are those of functionals that match molecular beams, one of them RPBE), the mean absolute error was 0.41 eV (46% of the mean size) in rev-vdW-DF2, 0.50 (55%) in r²SCAN+rVV10, 0.35 (39%) in optB88-vdW and 0.16 (18%) in RPBE. On average rev-vdW-DF2 put the 7 from the gas 0.56 eV (77%) too low, the 5 splittings on the surface 0.29 eV (31%) too low and the 3 recombinations 0.28 eV (22%) too high. In rev-vdW-DF2, 29 differences between them of over 0.2 eV (0.87 on average) were 58% off, and 86% had the right sign. So rev-vdW-DF2 missed our pass mark (0.2 eV and 25%, with differences under 50% off and 85% right in sign). RPBE met it. Trends between faces are barely tested. No measured case had a halogen, a precursor or a large ligand, or was on Mo or a silicide.", "In all 26 whole reactions that were checked against tabulated enthalpies (of metal halides, carbonyls and RuO₄), all four methods put the way from the gaseous precursor to the film too far uphill, by a mean 1.6 to 1.9 eV a molecule (47% to 57% of the mean size). Their spread doesn't show this error, and how it's shared among the steps is unknown.", "A random 162 steps were searched again on PET-MAD alone, about three times as hard and from another seed. In rev-vdW-DF2 its top was over 0.1 eV lower (about 14% of a typical barrier) in 24, and that much higher in 11. Only 10 of the lower ones were converged saddles that lead to the products, and those were at most 0.5 eV lower.", "As a test of the program alone, VASP made r²SCAN+rVV10 single points on the same structures for 1099 steps of smaller fragments without spin. Its barriers differed from our DFT code's by a mean 0.004 eV (0.6% of their mean size), and by at most 0.03."], "outcome": "The top is a saddle that was converged on DFT's forces, with a negative curvature along its mode. DFT relaxations from its two sides gave the structures before and after it. Those could stop at 0.05 eV/Å, so either may be a shelf and no true minimum.", "top_above_the_reactants_eV": {"rev-vdW-DF2": 0.08, "r²SCAN+rVV10": 0.24, "optB88-vdW": 0.06, "RPBE": 0.05, "range": "0.19 eV, 177% of their mean size (0.18 eV without RPBE)"}, "top_above_the_free_molecule_eV": {"rev-vdW-DF2": -4.56, "r²SCAN+rVV10": -4.73, "optB88-vdW": -4.54, "RPBE": -2.96, "range": "1.77 eV, 42% of their mean size (0.19 eV without RPBE)", "signs": "agree"}, "reaction_energy_eV": {"rev-vdW-DF2": -0.93, "r²SCAN+rVV10": -0.91, "optB88-vdW": -0.92, "RPBE": -0.97, "range": "0.06 eV, 6% of their mean size (0.02 eV without RPBE)", "signs": "agree"}, "rates": {"about": "By transition-state theory, at kT/h over the highest in free energy of the top and the two sides, with no tunnelling, diffusion or count of equivalent paths. Where two fragments meet, a constant is per site, and is to be multiplied by both coverages. The adsorbate's atoms vibrate harmonically on a rigid slab, with imaginary modes and those under 50 cm⁻¹ raised to that, which understates the entropy of what is loosely bound.", "°C": [200, 300, 400], "forward": {"rev-vdW-DF2_zero_point_change_to_the_top_eV": -0.01, "rev-vdW-DF2_prefactor_over_the_top_at_300_°C_per_s": "3.6e+12", "log10_rate_constant_per_s": {"rev-vdW-DF2": [11.8, 11.9, 12.0], "r²SCAN+rVV10": [10.1, 10.5, 10.8], "optB88-vdW": [12.0, 12.1, 12.2], "RPBE": [12.1, 12.2, 12.2], "range": [2.0, 1.7, 1.4], "range_without_RPBE": [1.9, 1.6, 1.4]}}, "backward": {"rev-vdW-DF2_zero_point_change_to_the_top_eV": -0.01, "rev-vdW-DF2_prefactor_over_the_top_at_300_°C_per_s": "7.2e+12", "log10_rate_constant_per_s": {"rev-vdW-DF2": [2.3, 4.2, 5.5], "r²SCAN+rVV10": [0.8, 2.9, 4.4], "optB88-vdW": [2.5, 4.4, 5.6], "RPBE": [2.1, 4.0, 5.3], "range": [1.7, 1.5, 1.2], "range_without_RPBE": [1.7, 1.5, 1.2]}}, "from_the_gas": {"about": "Of an ideal gas that is trapped at every collision, and then either leaves or takes this step, on 15 sites a nm².", "collisions_per_site_and_s_at_10_Pa": [5600.0, 5100.0, 4700.0], "log10_chance_per_collision": {"rev-vdW-DF2": [0.0, 0.0, 0.0], "r²SCAN+rVV10": [0.0, 0.0, 0.0], "optB88-vdW": [0.0, 0.0, 0.0], "RPBE": [0.0, 0.0, 0.0], "range": [0.0, 0.0, 0.0], "range_without_RPBE": [0.0, 0.0, 0.0]}}}, "in_rev-vdW-DF2": {"apart": {"RhCl3*": "Rh to 2 Al and 1 Rh; Cl to 1 Rh; Cl to 1 Al and 1 Rh (×2)", "RhCl2*": "Rh to 2 Al and 2 Rh; Cl to 1 Rh (×2)", "Cl*": "Cl to 1 Al and 2 Rh"}, "along_the_path": {"before": {"eV_against_the_top_on_the_structures_mesh": -0.06, "parting_Rh1–Cl2_Å": 2.55, "bonded": "Rh to 2 Al and 1 Rh; Cl to 1 Rh; Cl to 1 Al and 1 Rh (×2)"}, "top": {"eV_against_the_top_on_the_structures_mesh": 0.0, "parting_Rh1–Cl2_Å": 3.06, "bonded": "Rh to 2 Al and 1 Rh; Cl to 1 Rh; Cl to 1 Al and 1 Rh (×2)"}, "after": {"eV_against_the_top_on_the_structures_mesh": -0.47, "parting_Rh1–Cl2_Å": 4.15, "bonded": "Rh to 2 Al and 1 Rh; Cl to 1 Al and 2 Rh; Cl to 1 Al and 1 Rh (×2)"}}, "at_the_top": {"bonds_to_the_slab_Å": {"Rh1–Al(s)": [2.5, 2.5], "Rh1–Rh(s)": [2.6], "Cl2–Rh(s)": [2.44], "Cl3–Al(s)": [2.54], "Cl3–Rh(s)": [2.59], "Cl4–Al(s)": [2.53], "Cl4–Rh(s)": [2.59]}, "own_bonds_Å": {"Rh1–Cl3": 2.35, "Rh1–Cl4": 2.35}, "bader_charge_e": -1.9, "bader_charges_e": {"Rh1": -0.29, "Cl2": -0.52, "Cl3": -0.54, "Cl4": -0.54}, "work_function_eV": {"clean": 5.05, "with_it": 5.42}, "d_band_centre_of_the_bonded_atoms_when_clean_eV": -1.61, "largest_move_of_a_slab_atom_Å": 0.15, "wavenumbers_cm-1": "75i 27 54 69 81 115 164 165 185 227 250 279", "structure_Å": "Rh1 0.00 0.00 1.85; Cl2 2.52 -1.68 2.30; Cl3 1.06 2.08 2.10; Cl4 -1.61 -1.70 2.10; Al(s) 1.44 0.76 -0.04; Al(s) -0.24 -1.63 -0.03; Rh(s) -1.28 0.90 -0.22; Rh(s) 2.34 -1.65 -0.13; Rh(s) 0.48 3.27 -0.13; Rh(s) -2.93 -1.55 -0.13"}}, "doubts": ["Some of these results are doubtful; see the notes after them."], "notes_on_the_results": {"doubts": ["On PET-MAD the molecule broke as it landed in 102 of 112 tries, so it probably also has a faster way to split than this one."]}, "run_times": ["a search for a fragment's poses with the learned potential PET-MAD (68 atoms): 1,139 s on 16 vCPUs (Intel Xeon).", "a search for a step's saddles with the learned potential PET-MAD (68 atoms): 828 s on 16 vCPUs (AMD EPYC).", "rev-vdW-DF2 search for a saddle and its ends in our DFT code, with the learned potential PET-MAD choosing the steps, 2 runs (68 atoms): 245 to 1,030 s each on 16 vCPUs (AMD EPYC, Intel Xeon).", "rev-vdW-DF2 relaxation of a slab in our DFT code (64 atoms): 21 s on 16 vCPUs (AMD EPYC).", "rev-vdW-DF2 single point on a slab in our DFT code, with a search for lower electronic states, 3 runs (64 to 68 atoms): 12 to 442 s each on 16 vCPUs (AMD EPYC, Intel Xeon).", "r²SCAN+rVV10 single point on a slab in our DFT code, with a search for lower electronic states, 2 runs (64 to 68 atoms): 72 to 138 s each on 16 vCPUs (AMD EPYC, Intel Xeon).", "optB88-vdW single point on a slab in our DFT code, with a search for lower electronic states, 2 runs (64 to 68 atoms): 21 to 36 s each on 16 vCPUs (AMD EPYC).", "RPBE single point on a slab in our DFT code, with a search for lower electronic states, 2 runs (64 to 68 atoms): 18 to 25 s each on 16 vCPUs (AMD EPYC).", "searches for saddles and their ends with a learned potential, and not DFT (68 atoms): 26 s on one shared H100.", "rev-vdW-DF2 force constants of an adsorbate by finite differences in our DFT code (68 atoms): 217 s on 16 vCPUs (AMD EPYC)."]}